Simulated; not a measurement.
{"series": "Core levels after a step on several surfaces: SiMe₂(NMe₂)₂ binds at X–H and loses Me as CH₄", "what_changes": "the surface", "about": "These values are gathered from the members' own records, and the series may have further members that aren't given here. A pair of members is compared in the methods that have both. The methods disagree on it if two put it in opposite orders, each by more than any stated margin, and it's otherwise too close to tell if one is within that margin. Signs are counted likewise. A percentage is null where the mean size is within the margin. Agreement between methods doesn't show that they're right.", "quantities": [{"quantity": "Si 2p3/2 binding energy from the clean face's vacuum level, in eV", "methods_and_checks": ["Plane-wave PAW DFT in VASP 6.6.1, as the difference of total energies with and without a core hole, corrected on a surface for the hole's periodic images. Each functional takes the same structure, which r²SCAN+rVV10 in our DFT code relaxed, mostly from a learned potential's proposal. Each element's binding energies are tied to one measured line, so the functionals' agreement on their size shows little, and it's their changes between members that test them. The runs have a frozen core, and on our test molecules r²SCAN's 2p shifts of Al, Si, P and S were on average 6 to 7% larger than all-electron PySCF's, by up to 0.6 eV, and some metals' were off by as large a share or more. A small shift whose initial- and final-state parts nearly cancel can be off by a larger one. A member with unlike atoms of an element gives the sort that its note names. Unless the quantity names an element, that atom can be of another element from one member to the next, as the one that binds comes first. Outside metals each face has its own zero, its vacuum level, so a change of binding energy between faces includes that of their potentials, and spectra wouldn't show it as it stands. Members can differ in their site and coverage, and their own records have the known errors."], "members": [{"member": "amorphous SiO₂ with 4.1 OH per nm²", "note": "2p3/2 of Si in C5H15N2Si, bonded to 2 N and C, and to O of the surface; its sort is unchecked against measurements", "r²SCAN": 107.05, "HSE06": 107.09, "PBEsol": 106.92}, {"member": "α-cristobalite SiO₂(101) with 4.9 single silanols per nm²", "note": "2p3/2 of Si in C5H15N2Si, bonded to 2 N and C, and to O of the surface; its sort is unchecked against measurements", "r²SCAN": 107.01, "HSE06": 107.06, "PBEsol": 106.89}, {"member": "β-Si₃N₄(0001) with 6.0 NH₂ and 6.0 NH per nm²", "note": "2p3/2 of Si in C5H15N2Si, bonded to 2 N and C, and to N of the surface; its sort is unchecked against measurements", "r²SCAN": 105.03, "HSE06": 105.04, "PBEsol": 104.93}], "agreement": {"margin": 0.1, "all methods": {"on_each_member's_sign": {"agree": 3, "disagree": 0}, "on_each_pair's_order": {"agree": 2, "disagree": 0, "too_close_to_tell": 1}}, "HSE06 against r²SCAN": {"on_each_member's_sign": {"agree": 3, "disagree": 0}, "on_each_pair's_order": {"agree": 2, "disagree": 0, "too_close_to_tell": 1}, "mean_difference": 0.0333, "mean_absolute_difference_as_percent_of_the_mean_size": 0.0, "mean_absolute_difference_in_changes_between_members_as_percent_of_their_mean_size": 2.0}, "PBEsol against r²SCAN": {"on_each_member's_sign": {"agree": 3, "disagree": 0}, "on_each_pair's_order": {"agree": 2, "disagree": 0, "too_close_to_tell": 1}, "mean_difference": -0.117, "mean_absolute_difference_as_percent_of_the_mean_size": 0.1, "mean_absolute_difference_in_changes_between_members_as_percent_of_their_mean_size": 1.5}}}, {"quantity": "N 1s binding energy from the clean face's vacuum level, in eV", "methods_and_checks": ["Plane-wave PAW DFT in VASP 6.6.1, as the difference of total energies with and without a core hole, corrected on a surface for the hole's periodic images. Each functional takes the same structure, which r²SCAN+rVV10 in our DFT code relaxed, mostly from a learned potential's proposal. Each element's binding energies are tied to one measured line, so the functionals' agreement on their size shows little, and it's their changes between members that test them. The runs have a frozen core, and on our test molecules r²SCAN's 2p shifts of Al, Si, P and S were on average 6 to 7% larger than all-electron PySCF's, by up to 0.6 eV, and some metals' were off by as large a share or more. A small shift whose initial- and final-state parts nearly cancel can be off by a larger one. A member with unlike atoms of an element gives the sort that its note names. Unless the quantity names an element, that atom can be of another element from one member to the next, as the one that binds comes first. Outside metals each face has its own zero, its vacuum level, so a change of binding energy between faces includes that of their potentials, and spectra wouldn't show it as it stands. Members can differ in their site and coverage, and their own records have the known errors."], "members": [{"member": "amorphous SiO₂ with 4.1 OH per nm²", "note": "1s of N in C5H15N2Si, bonded to 2 C and Si; the mean of 1 at 403.93 and 1 at 404.41 in r²SCAN; its sort is unchecked against measurements", "r²SCAN": 404.17, "HSE06": 404.21, "PBEsol": 404.29}, {"member": "α-cristobalite SiO₂(101) with 4.9 single silanols per nm²", "note": "1s of N in C5H15N2Si, bonded to 2 C and Si; the mean of 1 at 403.99 and 1 at 404.44 in r²SCAN; its sort is unchecked against measurements", "r²SCAN": 404.21, "HSE06": 404.25, "PBEsol": 404.35}, {"member": "β-Si₃N₄(0001) with 6.0 NH₂ and 6.0 NH per nm²", "note": "1s of N in C5H15N2Si, bonded to 2 C and Si; its sort is unchecked against measurements", "r²SCAN": 402.49, "HSE06": 402.5, "PBEsol": 402.62}], "agreement": {"margin": 0.1, "all methods": {"on_each_member's_sign": {"agree": 3, "disagree": 0}, "on_each_pair's_order": {"agree": 2, "disagree": 0, "too_close_to_tell": 1}}, "HSE06 against r²SCAN": {"on_each_member's_sign": {"agree": 3, "disagree": 0}, "on_each_pair's_order": {"agree": 2, "disagree": 0, "too_close_to_tell": 1}, "mean_difference": 0.03, "mean_absolute_difference_as_percent_of_the_mean_size": 0.0, "mean_absolute_difference_in_changes_between_members_as_percent_of_their_mean_size": 1.7}, "PBEsol against r²SCAN": {"on_each_member's_sign": {"agree": 3, "disagree": 0}, "on_each_pair's_order": {"agree": 2, "disagree": 0, "too_close_to_tell": 1}, "mean_difference": 0.13, "mean_absolute_difference_as_percent_of_the_mean_size": 0.0, "mean_absolute_difference_in_changes_between_members_as_percent_of_their_mean_size": 1.2}}}, {"quantity": "C 1s binding energy from the clean face's vacuum level, in eV", "methods_and_checks": ["Plane-wave PAW DFT in VASP 6.6.1, as the difference of total energies with and without a core hole, corrected on a surface for the hole's periodic images. Each functional takes the same structure, which r²SCAN+rVV10 in our DFT code relaxed, mostly from a learned potential's proposal. Each element's binding energies are tied to one measured line, so the functionals' agreement on their size shows little, and it's their changes between members that test them. The runs have a frozen core, and on our test molecules r²SCAN's 2p shifts of Al, Si, P and S were on average 6 to 7% larger than all-electron PySCF's, by up to 0.6 eV, and some metals' were off by as large a share or more. A small shift whose initial- and final-state parts nearly cancel can be off by a larger one. A member with unlike atoms of an element gives the sort that its note names. Unless the quantity names an element, that atom can be of another element from one member to the next, as the one that binds comes first. Outside metals each face has its own zero, its vacuum level, so a change of binding energy between faces includes that of their potentials, and spectra wouldn't show it as it stands. Members can differ in their site and coverage, and their own records have the known errors."], "members": [{"member": "amorphous SiO₂ with 4.1 OH per nm²", "note": "1s of C in C5H15N2Si, bonded to 3 H and N; its sort is unchecked against measurements", "r²SCAN": 290.95, "HSE06": 290.96, "PBEsol": 290.86}, {"member": "α-cristobalite SiO₂(101) with 4.9 single silanols per nm²", "note": "1s of C in C5H15N2Si, bonded to 3 H and N; its sort is unchecked against measurements", "r²SCAN": 291.1, "HSE06": 291.12, "PBEsol": 291.05}, {"member": "β-Si₃N₄(0001) with 6.0 NH₂ and 6.0 NH per nm²", "note": "1s of C in C5H15N2Si, bonded to 3 H and Si; its sort is unchecked against measurements", "r²SCAN": 288.23, "HSE06": 288.23, "PBEsol": 288.25}], "agreement": {"margin": 0.1, "all methods": {"on_each_member's_sign": {"agree": 3, "disagree": 0}, "on_each_pair's_order": {"agree": 3, "disagree": 0}}, "HSE06 against r²SCAN": {"on_each_member's_sign": {"agree": 3, "disagree": 0}, "on_each_pair's_order": {"agree": 3, "disagree": 0}, "mean_difference": 0.01, "mean_absolute_difference_as_percent_of_the_mean_size": 0.0, "mean_absolute_difference_in_changes_between_members_as_percent_of_their_mean_size": 0.7}, "PBEsol against r²SCAN": {"on_each_member's_sign": {"agree": 3, "disagree": 0}, "on_each_pair's_order": {"agree": 3, "disagree": 0}, "mean_difference": -0.04, "mean_absolute_difference_as_percent_of_the_mean_size": 0.0, "mean_absolute_difference_in_changes_between_members_as_percent_of_their_mean_size": 3.8}}}, {"quantity": "shift from the substrate's own line, of a surface atom that the species has changed, in eV", "methods_and_checks": ["Plane-wave PAW DFT in VASP 6.6.1, as the difference of total energies with and without a core hole, corrected on a surface for the hole's periodic images. Each functional takes the same structure, which r²SCAN+rVV10 in our DFT code relaxed, mostly from a learned potential's proposal. Each element's binding energies are tied to one measured line, so the functionals' agreement on their size shows little, and it's their changes between members that test them. The runs have a frozen core, and on our test molecules r²SCAN's 2p shifts of Al, Si, P and S were on average 6 to 7% larger than all-electron PySCF's, by up to 0.6 eV, and some metals' were off by as large a share or more. A small shift whose initial- and final-state parts nearly cancel can be off by a larger one. A member with unlike atoms of an element gives the sort that its note names. Unless the quantity names an element, that atom can be of another element from one member to the next, as the one that binds comes first. Outside metals each face has its own zero, its vacuum level, so a change of binding energy between faces includes that of their potentials, and spectra wouldn't show it as it stands. Members can differ in their site and coverage, and their own records have the known errors."], "members": [{"member": "amorphous SiO₂ with 4.1 OH per nm²", "note": "1s of surface O bonded to Si, and to Si of the species; its sort is unchecked against measurements", "r²SCAN": -0.45, "HSE06": -0.47, "PBEsol": -0.42}, {"member": "α-cristobalite SiO₂(101) with 4.9 single silanols per nm²", "note": "1s of surface O bonded to Si, and to Si of the species; its sort is unchecked against measurements", "r²SCAN": -0.36, "HSE06": -0.38, "PBEsol": -0.32}, {"member": "β-Si₃N₄(0001) with 6.0 NH₂ and 6.0 NH per nm²", "note": "1s of surface N bonded to H and Si, and to Si of the species; its sort is unchecked against measurements", "r²SCAN": 0.83, "HSE06": 0.81, "PBEsol": 0.76}], "agreement": {"margin": 0.1, "all methods": {"on_each_member's_sign": {"agree": 3, "disagree": 0}, "on_each_pair's_order": {"agree": 2, "disagree": 0, "too_close_to_tell": 1}}, "HSE06 against r²SCAN": {"on_each_member's_sign": {"agree": 3, "disagree": 0}, "on_each_pair's_order": {"agree": 2, "disagree": 0, "too_close_to_tell": 1}, "mean_difference": -0.02, "mean_absolute_difference_as_percent_of_the_mean_size": 3.7, "mean_absolute_difference_in_changes_between_members_as_percent_of_their_mean_size": 0.0}, "PBEsol against r²SCAN": {"on_each_member's_sign": {"agree": 3, "disagree": 0}, "on_each_pair's_order": {"agree": 2, "disagree": 0, "too_close_to_tell": 1}, "mean_difference": 0.0, "mean_absolute_difference_as_percent_of_the_mean_size": 8.5, "mean_absolute_difference_in_changes_between_members_as_percent_of_their_mean_size": 8.6}}}]}